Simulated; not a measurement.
{"formula": "Sr2ScPt4Zn3", "space_group": "P-4m2", "property": "optical response and colour of a metal", "method": {"name": "r²SCAN", "program": "dft", "known_error": "In our tests on 21 metals, its reflectance near 633 nm missed the measured one by 4 percentage points in the median, but by 19 to 28 in copper, TiN and AuAl₂, and in an earlier test by 38 in VN."}, "notes": ["The spectrum is that of independent particles, without local fields or spin–orbit coupling. The free electrons' damping isn't calculated, but taken as 0.1 eV. The transitions between bands are smeared by 0.1 eV, and their lifetimes, which would smooth peaks and dips, are left out.", "A reflectance is a flat surface's at normal incidence, and the colour is that of its mirror reflection in daylight. They and ε are means over polarisations. The film is free-standing and has that mean ε, and the sunlight is AM1.5G. The sphere is far smaller than the wavelength, and a value for a range is a mean over photon energy.", "The lowest plasmon is taken as the first energy at which ε₁ rises through zero with an ε₂ under 2, or under 5 if that zero is sharp. The strongest peak of energy loss can lie far higher. Over 8 eV ε₁ often grazes zero, so the plasmon can be many eV wide, and another zero could have counted. Its energy hasn't been tested against measurement."], "values": {"unscreened_plasma_energy_of_free_electrons_eV": 3.68, "least_unscreened_plasma_energy_over_polarisations_eV": 3.51, "polarisation_of_plasmon_and_onset": "none, as they are those of the mean ε", "lowest_plasmon_eV": 11.18, "interband_onset_eV": null, "reflectance_percent": {"450 nm": 45, "550 nm": 55, "633 nm": 56, "650 nm": 57}, "permittivity_at_633_nm": {"ε1": -5.5, "ε2": 15}, "interband_ε2": {"0.5 eV": 52, "0.75 eV": 36, "1 eV": 27, "1.25 eV": 30, "1.5 eV": 28, "2 eV": 14, "3 eV": 9.8, "5 eV": 6.3}, "plasmonic_quality_−ε1/ε2_at_633_nm": 0.37, "colour_CIELAB": {"L*": 78, "a*": -1, "b*": 9, "C*": 10}, "sunlight_absorbed_by_an_opaque_piece_percent": 42, "daylight_through_a_10_nm_film_percent": 34, "width_of_hyperbolic_range_eV": 0.0, "absorption_of_a_small_sphere_in_water_um2_per_um3": {"400 to 700 nm": 22, "700 to 1350 nm": 5.4}, "mean_interband_ε2_from_800_to_2500_nm": 33}, "structure": {"cell": {"a": 4.243, "c": 11.19}, "sites": [["Sr", "2g", 0, 0.5, 0.2698], ["Sc", "1a", 0, 0, 0], ["Pt", "1c", 0.5, 0.5, 0.5], ["Pt", "1d", 0, 0, 0.5], ["Pt", "2g", 0, 0.5, 0.8561], ["Zn", "1b", 0.5, 0.5, 0], ["Zn", "2g", 0, 0.5, 0.6258]], "relaxed_in": "r²SCAN", "starting_structure": "a calculated one from the Alexandria database"}, "ground_state": {"method": "r²SCAN", "program": "dft", "energy_above_hull_meV_per_atom": 47, "magnetic_order": "none"}, "notes_on_the_results": {"notes": ["The free electrons' plasma energy is 3.68 eV (3.8 across c and 3.5 along c). The mean ε₁ first rises through zero at 1.02 eV, but with an ε₂ of 28 that is too damped to count as a plasmon. The lowest zero that is sharp, or has little loss, is the plasmon at 11.18 eV. By axis, the lowest plasmons are: none under 8 eV (a zero at 0.91 eV is too damped) across c and 7.94 eV (a zero at 1.09 eV is too damped) along c.", "The mean ε₂ of the transitions between bands is already over 1 at 0.3 eV, the lowest energy that is looked at, so no onset is given. A clear window, in which it stays under 1 just above the plasmon, is looked for only where the plasmon lies under 5 eV.", "At 633 nm, by axis, ε is −2.1 + 13i across c and −12 + 18i along c. Depending on the polarisation, it reflects 50% across c and 68% along c, a contrast of 18 points.", "The absorption of a small sphere of it in water has no strong, clear peak between 0.5 and 5 eV, but rises to 80 μm² per μm³ by 5 eV. The sphere's plasmon needs ε₁ near −3.5 and a small ε₂.", "From 2.90 eV to 3.71 eV, ε₁ is negative for one polarisation and positive for another, and that is the widest of several such stretches. But to count as hyperbolic it has to be larger in size than ε₂ in both, and no such range is 0.05 eV wide. Within that stretch it comes nearest at 3.40 eV, where ε is −1.3 + 8.9i across c and 1.2 + 8.0i along c."]}, "run_times": {"this_property": ["r²SCAN single point with independent-particle optics (10 atoms, 294 k-points, 147-point k-mesh for the optics, 164 bands, k·p interpolation between the k-points): 1.8 min on 4 vCPUs (AMD EPYC)."]}}